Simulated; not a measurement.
{"formula": "Ni3Sb4O6F6", "space_group": "I-43m", "property": "vacancy", "of": {"defect": "Sb vacancy", "charge": 0}, "method": {"name": "r²SCAN+U (U = 2.4 eV on Ni) supercell, relaxed in a fixed cell", "program": "dft", "known_error": ""}, "notes": ["Only the neutral defect was calculated, though in a crystal with a gap a charged one may cost less.", "The values leave out spin–orbit coupling.", "The remaining notes are on the crystal's structure and ground state.", "In our tests on oxides of divalent Mn or Ni, the gap in r²SCAN with a U was mostly too narrow, by up to 1.8 eV.", "r²SCAN+U can choose the wrong magnetic order, or give one to a crystal that really has none."], "structure": {"cell": {"a": 8.104}, "sites": [["Ni", "6b", 0, 0.5, 0.5], ["Sb", "8c", 0.1622, 0.1622, 0.1622], ["O", "12e", 0.251, 0, 0], ["F", "12d", 0.25, 0.5, 0]], "relaxed_in": "r²SCAN+U (U = 2.4 eV on Ni)", "starting_structure": "a measured one from the Crystallography Open Database"}, "values": {"formation_energy_with_its_atom_put_in_its_element_eV": null, "element_as": null, "change_of_net_moment_muB": null}, "ground_state": {"method": "r²SCAN+U", "program": "dft", "energy_above_hull_meV_per_atom": 0, "magnetic_order": "antiferromagnetic"}, "notes_on_the_results": {"notes": ["Its energy isn't settled. Of the 39 atoms over 5.1 Å away, it moves 1 by more than the 0.5 Å that is allowed. The largest such move is F's 0.79 Å, so the supercell may be too small for it, or the crystal unstable. In a supercell of 76 atoms that repeats every 11.5 Å, the calculation gave 7.23 eV for the vacancy, against rhombohedral Sb (space group R-3m). The cell's net moment changed by 1.00 μB. A lone vacancy's energy in this crystal may be very different, so nothing here counts as a value. A learned potential (PET-OMat) finds the crystal itself ready to distort, which may be its own error, so DFT started from the undistorted crystal. There was no general search for other minima, and one may be lower. Two further starting structures for DFT had a new bond between two of the vacancy's anions, or one anion moved into the empty site. One of the first kind gave the lowest form."]}, "run_times": {"this_property": ["The learned potential PET-OMat, relaxations of a supercell with a vacancy (75 atoms, 1 defect position): 1.8 min on 16 vCPUs (AMD EPYC).", "r²SCAN+U relaxation in a fixed cell, 12 runs (2×2×2 k-mesh, spin-polarised): from 54 s (75 atoms, 6 steps) to 13 min (75 atoms, 26 steps) on 16 vCPUs (AMD EPYC), summing to 54 min.", "r²SCAN+U single point, 2 runs (38 atoms, spin-polarised): 25 s (16 k-points) and 28 s (32 k-points) on 4 vCPUs (AMD EPYC).", "r²SCAN+U single point, 2 runs (16 k-points, spin-polarised): 87 s (75 atoms) and 87 s (76 atoms) on 16 vCPUs (AMD EPYC).", "Together these used 16 vCPU-hours.", "Its runs, timed or not, include those on the perfect crystal, but not any shared ones behind its element's energy."]}}